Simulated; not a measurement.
{"formula": "BaAg2SiSe4", "space_group": "I222", "property": "second-order optical susceptibility", "method": {"name": "r²SCAN perturbation theory to third order, for the electrons at low frequency with the ions held, on the structure from r²SCAN+rVV10", "program": "The DFT code, with our own scripts for the figures over directions", "known_error": "In our tests on CdTe, ZnGeP₂, GaAs and ZnO, whose gaps in r²SCAN are under 1.5 eV, the largest entries were 1.2, 1.2, 1.35 and 3.2 times those measured with infrared light (ZnO's by Zu et al., arXiv:2304.14532), and a smaller entry was far rougher."}, "notes": ["The response has local fields but no excitons, and keeps r²SCAN's own gap, which is about 0.8 eV on its k-mesh, though a mesh can miss the band edges.", "d is half of χ⁽²⁾, in Voigt's notation with x, y and z along a, b and c. Symmetry, and Kleinman's at low frequency, gives the entries that aren't listed, and all change sign in the inverted crystal.", "A powder's d is Kurtz and Perry's root mean square over orientations, which ignores phase matching. The largest d is a size, without its sign.", "The remaining notes are on the crystal's structure and ground state.", "r²SCAN+rVV10 puts Cu's and Ag's filled d levels too high, so such a compound's gap is typically 0.6 to 1.1 eV too narrow, and can close."], "structure": {"cell": {"a": 7.004, "b": 7.204, "c": 8.172}, "sites": [["Ag", "4i", 0, 0, 0.3116], ["Ba", "2b", 0.5, 0, 0], ["Si", "2d", 0, 0.5, 0], ["Se", "8k", 0.1869, 0.3115, 0.8436]], "relaxed_in": "r²SCAN+rVV10", "starting_structure": "a calculated one, made by putting other elements into a structure from the Materials Project or the Crystallography Open Database and relaxing it with the learned potential PET-OMat"}, "values": {"powder_d_pm_per_V": 7.33, "largest_d_with_pump_and_harmonic_polarised_alike_pm_per_V": 10.0, "light_polarised_for_that_d": "at θ = 55° from z and φ = 45° from x", "d_pm_per_V": {"d14": 8.67}, "refractive_indices_for_light_polarised": {"along a": 2.672, "along b": 2.584, "along c": 2.452}, "miller_ratio_pm_per_V": 0.042}, "ground_state": {"method": "r²SCAN+rVV10", "program": "dft", "energy_above_hull_meV_per_atom": 0, "magnetic_order": "none"}, "notes_on_the_results": {"notes": ["Miller's ratio is the powder's d over the cube of the mean linear susceptibility. The run bounds its own numerical error at 0.07 pm/V in an entry of d."]}, "run_times": {"this_property": ["r²SCAN DFPT Raman tensors and χ⁽²⁾ with their ground state (8 atoms, 4×4×4 k-mesh, 7×7×7 k-mesh for the density and further k-points of its own for the field's response): 8.2 min on 16 vCPUs (Intel Xeon)."]}}